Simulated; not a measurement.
{"formula": "MgZnS2", "space_group": "Pmc2_1", "property": "point defect", "of": {"defect": "interstitial H"}, "method": {"name": "r²SCAN supercell at one k-point, searched from several starting structures in PBEsol, corrected for its size, and set against HSE06's band edges", "program": "VASP 6.6.1, with our DFT code for the band edges and the permittivity, and pydefect 0.10.1 for the correction", "known_error": "Hydrogen's levels were 0.07 eV from measured ones on average in eight semiconductors, though in wide gaps it came out deep where a shallow state is also seen; formation energies were 0.5 eV off for Schottky and Frenkel pairs, nearly all in halides, and a like calculation of neutral oxygen vacancies was 0.8 eV off."}, "notes": ["Charges from +1 to −1 were calculated, in a supercell of 48 atoms whose images lie 10.1 Å apart. There, at one mean-value k-point, away from Γ, VASP relaxed eleven defect structures with PBEsol, and then, with r²SCAN, the best at each charge that the defect held. A relaxation stops, often at its first step in the second functional, once it is predicted to gain under 4 meV more in the first or 8 meV in the second, and that gain is counted. One that runs out of steps may have up to 50 meV left. The size correction (after Kumagai and Oba) uses a static permittivity of 7.1 to 7.6 by axis.", "Only its likeliest places were calculated, so a lower one may have been missed. Only the nearest neighbours are listed, so longer bonds may be left out. HSE06 often makes so wide a gap too narrow, by a few tenths of an eV or, in the widest, by over 2 eV, so levels may lie further from one edge or both than is given, and one just inside the true gap may be missed. The edges' error also passes into the formation energies of charged states, and of those with a shallow or localised carrier.", "The remaining notes are on the crystal's structure and ground state.", "The gap in r²SCAN is typically 20 to 30% too narrow, by our tests."], "structure": {"cell": {"a": 3.906, "b": 6.795, "c": 6.368}, "sites": [["Mg", "2a", 0, 0.1708, 0], ["Zn", "2b", 0.5, 0.336, 0.5], ["S", "2a", 0, 0.1737, 0.3853], ["S", "2b", 0.5, 0.3434, 0.8679]], "relaxed_in": "r²SCAN", "starting_structure": "a calculated one from the Alexandria database"}, "values": {"host_band_gap_eV": 3.88, "stable_charges": [1, -1], "transition_levels": [{"charges": "+1/-1", "above_valence_band_eV": 2.33, "below_conduction_band_eV": 1.56}], "formation_energy_with_fermi_level_at_valence_band_top_eV": {"+1": -0.12, "0": 2.89, "-1": 4.54}, "formation_energy_with_fermi_level_in_mid_gap_eV": 1.83, "growth_for_these_energies": {"favours_the_defect": "most", "chemical_potentials_from_elements_at_0_K_eV": {"H": -0.71}, "in_equilibrium_with": ["H₂ gas at 1000 K and 1 bar"]}}, "ground_state": {"method": "r²SCAN", "program": "our DFT code", "energy_above_hull_meV_per_atom": 26, "magnetic_order": "none"}, "notes_on_the_results": {"notes": ["Aligned by the mean electrostatic potential, HSE06's valence-band top lies 0.45 eV below r²SCAN's, and its conduction-band bottom 0.13 eV above r²SCAN's, whose gap is 3.30 eV with the supercell's settings. Unless it is said below, a deep level stays put while those edges move, so its depth changes by that edge's shift.", "The level (+1/−1) takes more than one electron at once (negative U), and there the charge 0 lies 0.68 eV higher.", "At a charge of +1, it has 1 S at 1.35 Å, and one Zn atom has moved 0.8 Å away from it. At a charge of −1, it has 1 Zn at 1.83 Å and 2 Mg at 2.05 Å.", "H₂ is taken as no richer than at 1000 K and 1 bar, and all else is at 0 K. Steam and hydrogen's other gaseous compounds are counted only as solids at 0 K, so in a crystal that hydrogen reduces easily the true formation energy is higher. With the Fermi level less than 0.12 eV above the valence-band top its energy is below zero, so it would form until it had pushed the Fermi level back."]}, "run_times": {"this_property": ["Our DFT code, r²SCAN single point (8 atoms, 54 k-points): 7 s on 4 vCPUs (AMD EPYC).", "Our DFT code, HSE06 single point with band energies (8 atoms, 45 k-points, bands at 1 k-point): 25 s on 16 vCPUs (AMD EPYC).", "Our DFT code, r²SCAN single point with band energies (8 atoms, 128 k-points, bands at 4 k-points): 10 s on 4 vCPUs (AMD EPYC).", "Our DFT code, r²SCAN DFPT Γ-point phonons, permittivity and Born charges with their ground state (8 atoms, 54 k-points, further k-points of its own for the field's response): 44 s on 16 vCPUs (Intel Xeon).", "pydefect, finite-size charge corrections, 11 runs: 3 to 4 s each on 4 vCPUs (AMD EPYC), summing to 36 s.", "Its runs, timed or not, include those on the perfect crystal, and any on an element, but not those behind its hull of competing phases."]}}